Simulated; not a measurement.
{"formula": "LaInPO", "space_group": "R-3m", "property": "surface energy and band edges", "of": {"face": "(0 1 -1 5)", "termination": "O, with In at 0.31 Å beneath it as cut"}, "method": {"name": "r²SCAN on a slab, with HSE06 for the band edges that are marked so", "program": "dft", "known_error": "In our tests on ten faces, ionisation energies were on average 0.4 eV off in HSE06 and 0.8 in r²SCAN, and up to 1.1 and 1.7 too low (MgO), and seven faces' affinities 0.3 and 0.4 eV off on average, and up to 0.9 and 1.2; the surface energy is untested."}, "notes": ["The band edges are the crystal's own, and leave out the face's states in the gap.", "The cut breaks 3.6 In–P (2.61 Å), 3.6 La–O (2.43 Å) and 3.6 La–P (3.15 Å) bonds per nm², for the two new faces together.", "The slab is bare and stoichiometric. A learned potential (PET-OMat) chose its cut and starting positions, from which r²SCAN relaxed it, with its middle held. A reconstruction may have been missed.", "The remaining notes are on the crystal's structure and ground state.", "The gap in r²SCAN is typically 20 to 30% too narrow, by our tests."], "structure": {"cell": {"a": 4.064, "c": 36.991}, "sites": [["La", "6c", 0, 0, 0.2077], ["In", "6c", 0, 0, 0.0377], ["P", "6c", 0, 0, 0.4022], ["O", "6c", 0, 0, 0.1428]], "relaxed_in": "r²SCAN", "starting_structure": "a guess, made by putting other elements into another crystal's structure, and relaxing or resizing it with learned potentials", "slab": {"atoms": 48, "thickness_A": 19.1, "surface_cell": {"a": 4.06, "b": 13.8, "gamma": 81.5}}}, "values": {"surface_energy_J_per_m2": 0.62, "ionisation_energy_eV": 4.14, "electron_affinity_eV": 2.23, "ionisation_energy_hse06_eV": 4.31, "electron_affinity_hse06_eV": 1.9, "gap_at_face_eV": 1.54, "empty_surface_states_below_conduction_bottom_eV": 0.36, "tensile_surface_stress_averaged_over_directions_N_per_m": 0.4, "outer_atoms_move_out_from_slab_middle_A": {"O": -0.24}}, "ground_state": {"method": "r²SCAN", "program": "dft", "energy_above_hull_meV_per_atom": 0, "magnetic_order": "none"}, "run_times": {"this_property": ["The learned potential PET-OMat, first guess at the structure, which DFT may not use (8 atoms): 7 s on 4 vCPUs (AMD EPYC).", "The learned potential PET-OMat, screening and relaxations of candidate slabs, 3 runs (at most 128 atoms): from 22 s (1 face) to 3.8 min (14 faces) on 16 vCPUs (AMD EPYC), summing to 5.5 min.", "r²SCAN relaxation in a fixed cell, 4 runs (cell with vacuum): from 22 s (32 atoms, 8 k-points, 5 steps) to 49 s (48 atoms, 8 k-points, 7 steps) on 16 vCPUs (AMD EPYC), summing to 2.7 min.", "r²SCAN relaxation in a fixed cell, 2 runs (16 k-points, cell with vacuum): 10 s (8 atoms, 5 steps) and 11 s (16 atoms, 2 steps) on 4 vCPUs (AMD EPYC).", "r²SCAN single point, 5 runs (cell with vacuum): from 11 s (48 atoms, 2 k-points) to 38 s (48 atoms, 6 k-points) on 16 vCPUs, summing to 1.9 min.", "r²SCAN single point, 7 runs: from 6 s (8 atoms, 25 k-points, cell with vacuum) to 17 s (32 atoms, 3 k-points, cell with vacuum) on 4 vCPUs (AMD EPYC), summing to 67 s.", "r²SCAN single point with band energies, 2 runs (cell with vacuum): 48 s (48 atoms, 10 k-points, bands at 24 k-points) and 2.0 min (80 atoms, 6 k-points, bands at 17 k-points) on 16 vCPUs (AMD EPYC).", "r²SCAN single point with band energies, 3 runs: from 5 s (8 atoms, 64 k-points, bands at 1 k-point) to 19 s (16 atoms, 25 k-points, bands at 16 k-points, cell with vacuum) on 4 vCPUs (AMD EPYC), summing to 29 s.", "HSE06 single point with band energies (8 atoms, 64 k-points, bands at 4 k-points): 12 s on 16 vCPUs (AMD EPYC).", "HSE06 single point, 3 runs (cell with vacuum): from 8 s (8 atoms, 9 k-points) to 38 s (48 atoms, 2 k-points) on 16 vCPUs (AMD EPYC), summing to 81 s.", "Together these used 4.0 vCPU-hours.", "These runs were for 3 cuts of its faces together."]}}